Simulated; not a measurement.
{"material": "amorphous SiO₂/largely crystalline HfO₂ with an oxide layer of 50% Mg and 50% W", "family": "dipole layers between amorphous silica and largely crystalline hafnia", "design": {"dopant": "Mg", "codopant": "W", "share": 50}, "added_cations_1e14_per_cm2": {"Mg": 3.63, "W": 3.63}, "method": "Learned potentials made this structure. NEP89 quenched the two films, and PET-MAD relaxed them, and then, with every mass set to 25 u, melted the middle of the stack at 5000 K, held it at 3200 K for 4.5 ps, cooled it to 1400 K in 9 ps and then to 100 K, and relaxed it. r²SCAN at 500 eV (PAW, Γ point, dipole correction) then relaxed it for up to 12 steps, towards 0.12 eV/Å. Atoms tagged 0 stayed where the potentials put them, and those tagged 2 moved as one body. The undoped stacks' and crystalline oxides' values were calculated beforehand in the DFT code, with the same PAW files. A threshold shift is the vacuum step of a blank, which is the same stack with a layer of HfO₂, less this stack's.", "check_against_measurements": "This method missed its check: for six elements, differences between mean shifts were 0.32 V off, where 0.25 was allowed and predicting no change gives 0.44. That supports a large change's direction, and not its size. The other quantities are unchecked. No measured shift was compared for W.", "limits": "There is no silicon channel, gate metal or fixed charge, and the layer was put at the interface by hand. The potentials have no explicit long-range electrostatics. PET-MAD's energies favour large dipoles more than r²SCAN's do, so it probably exaggerates differences between layers. The slab's free faces can set its gap. The melt's height is fixed by an assumed volume for each oxide, which the added thickness mostly repeats.", "note": "This is one small glass. Its step scatters from glass to glass by 0.6 to 1.2 V, depending on the layer, so only the mean of many is a prediction. A state's shares are as the DFT code divides it among the atoms, and another division would give other shares.", "zero_of_the_shifts": "The blank only adds HfO₂ to HfO₂, which should shift nothing, yet its vacuum step lies 0.26 ± 0.05 V from that of the stack with no layer, for an unknown cause. So the zero of these shifts is unsure by about that much, and those from the blank were mostly more negative than the measured ones. This layer's mean shift is negative from the blank and positive from the stack with no layer, so the calculation doesn't show which way it moves a threshold.", "threshold_shift_of_all_cells_V": {"mean": -0.218, "standard_error": 0.084, "cells": 128, "mean_from_the_stack_with_no_layer": 0.047}, "r2SCAN": {"vacuum_step_hafnia_less_silica_eV": 0.689, "slab_gap_eV": 0.936, "highest_filled_state_shares": {"O": 0.94, "Si": 0.0, "Hf": 0.06, "Mg": 0.0, "W": 0.0}, "lowest_empty_state_shares": {"O": 0.39, "Si": 0.02, "Hf": 0.0, "Mg": 0.0, "W": 0.59}, "threshold_shift_V": -1.978, "largest_force_left_eV_per_angstrom": 0.473, "dopants": {"Mg": {"effective_coordination_number": 3.72, "oxygen_bond_angstrom": 1.965, "share_of_its_oxygens_on_Si": 0.0, "share_of_its_oxygens_on_Hf": 0.54}, "W": {"effective_coordination_number": 4.45, "oxygen_bond_angstrom": 1.825, "share_of_its_oxygens_on_Si": 0.16, "share_of_its_oxygens_on_Hf": 0.42}}, "Si_O_Si_bridges": 46, "oxygens_on_one_Si": 4, "O_O_bonds": 0}, "structure_from_the_learned_potentials": {"cell_angstrom": [10.5, 10.5, 29.0], "elements": "O O O Si O Si Si Si Si O O O Si O O Si O O Si O Si O O Si O Si O Si O Si O O O O O Si O O Si O Si O O O O O O Si O O O O O O O Si O Si Si Si Si O Si O O O O O Si O O O O Hf O Hf Hf O O O O O O O O O Hf Hf O O O Hf O Hf O O O O Hf O Hf O O O Hf O Hf Hf O O O O Hf Hf Hf O Hf Hf O Hf O O O Hf Hf Hf O O O Hf O Hf O O O O O O O O Hf O O O O Mg O W O O O O O O O O O W Mg W Mg W O O O Mg O O", "tags": "101001111001011111000011000010001111110101010010000100011110101101010100221221221222211121211122222122112111212212211112111122121221112121111222111111111111111111111111", "positions_angstrom": [[2.967, 5.332, 9.855], [8.64, 5.703, 7.347], [2.22, 9.789, 8.93], [5.654, 4.928, 6.537], [6.681, 10.021, 8.647], [5.928, 0.97, 8.944], [0.761, 3.839, 11.642], [3.459, 5.079, 11.382], [1.66, 4.835, 9.025], [6.353, 4.644, 7.984], [8.553, 8.902, 7.229], [0.831, 2.234, 12.059], [1.719, 0.686, 8.328], [8.117, 2.526, 14.282], [8.379, 6.288, 11.579], [8.903, 9.856, 11.443], [4.674, 0.472, 9.87], [8.937, 0.733, 12.19], [2.967, 1.622, 5.759], [2.766, 3.223, 5.448], [8.082, 9.222, 8.726], [2.188, 3.916, 7.817], [7.808, 7.737, 9.391], [1.631, 1.08, 11.17], [8.873, 7.211, 5.2], [7.969, 4.474, 8.194], [9.904, 9.843, 5.188], [2.728, 4.519, 6.402], [9.757, 4.21, 12.135], [0.227, 0.651, 5.729], [0.451, 7.987, 6.569], [4.494, 1.259, 5.266], [7.161, 3.818, 11.862], [9.094, 9.953, 9.796], [8.457, 4.469, 9.715], [2.726, 8.306, 9.179], [1.551, 1.603, 9.647], [6.003, 6.999, 11.245], [8.563, 2.838, 5.806], [3.078, 0.966, 11.851], [8.208, 5.837, 5.776], [6.452, 2.258, 9.858], [2.876, 1.287, 7.353], [5.555, 1.525, 12.132], [8.455, 3.114, 7.42], [5.592, 3.574, 5.672], [2.142, 4.494, 12.192], [9.53, 8.482, 6.015], [0.432, 0.506, 7.345], [6.58, 5.996, 5.729], [1.726, 0.815, 5.067], [3.731, 6.593, 11.999], [4.114, 5.325, 6.663], [0.811, 6.047, 8.356], [7.326, 1.817, 5.391], [7.49, 7.497, 10.958], [4.669, 9.31, 11.985], [4.552, 0.379, 11.5], [4.632, 7.808, 11.318], [1.43, 6.865, 7.104], [5.944, 2.902, 11.293], [1.761, 5.754, 5.953], [8.409, 4.691, 11.309], [0.701, 4.064, 10.054], [8.563, 4.352, 5.12], [4.647, 3.949, 11.347], [5.712, 1.647, 7.504], [4.183, 8.103, 9.791], [5.797, 2.002, 5.934], [7.54, 8.974, 11.64], [2.737, 7.598, 7.734], [9.898, 2.016, 5.425], [8.226, 3.023, 22.12], [9.7, 10.022, 23.504], [3.8, 2.867, 18.228], [9.702, 3.022, 23.504], [1.863, 8.272, 22.401], [1.271, 9.743, 18.061], [0.496, 4.77, 23.872], [2.976, 6.522, 22.117], [9.692, 8.034, 19.678], [5.697, 6.524, 21.923], [8.555, 1.273, 23.933], [3.304, 4.772, 23.931], [8.224, 6.525, 22.121], [6.555, 9.848, 18.105], [5.155, 2.716, 19.937], [0.566, 6.526, 19.814], [0.495, 8.273, 23.875], [6.969, 8.577, 20.306], [5.696, 10.022, 21.923], [3.0, 8.385, 18.112], [4.209, 4.448, 20.26], [8.031, 8.444, 18.565], [0.449, 3.021, 21.916], [5.744, 1.272, 23.88], [2.978, 3.022, 22.116], [8.555, 8.274, 23.933], [4.45, 3.021, 23.507], [1.248, 1.25, 20.006], [7.113, 1.273, 22.408], [3.302, 1.273, 23.93], [0.9, 10.177, 11.292], [9.797, 5.935, 15.325], [7.114, 4.773, 22.407], [1.989, 5.193, 15.646], [5.38, 9.872, 19.847], [0.279, 9.835, 19.869], [0.447, 10.021, 21.918], [6.972, 4.758, 20.074], [0.447, 6.523, 21.918], [8.556, 4.775, 23.932], [10.074, 10.166, 16.696], [7.111, 8.274, 22.41], [1.865, 4.771, 22.401], [4.063, 1.046, 20.079], [3.139, 4.729, 18.723], [2.579, 1.318, 18.366], [6.532, 9.698, 15.101], [4.447, 10.022, 23.508], [1.65, 8.362, 20.275], [9.773, 5.125, 19.376], [6.741, 1.164, 20.201], [7.593, 1.355, 18.244], [1.864, 1.273, 22.401], [9.7, 6.523, 23.504], [9.192, 10.343, 18.707], [5.744, 4.772, 23.877], [1.381, 3.415, 18.149], [4.447, 6.521, 23.507], [5.699, 3.021, 21.923], [9.819, 1.758, 13.767], [3.962, 0.05, 14.986], [8.655, 1.046, 16.473], [3.302, 8.272, 23.929], [2.065, 6.534, 18.326], [0.495, 1.273, 23.872], [4.223, 8.304, 19.566], [5.883, 1.194, 16.602], [3.883, 10.347, 17.879], [0.083, 3.346, 19.715], [2.975, 10.023, 22.117], [8.224, 10.023, 22.12], [5.743, 8.272, 23.882], [9.049, 8.597, 16.749], [1.429, 3.214, 16.19], [9.096, 2.406, 18.991], [0.932, 6.478, 15.048], [2.164, 9.19, 13.29], [9.834, 8.652, 12.212], [0.089, 0.161, 14.694], [0.12, 3.235, 14.804], [1.794, 1.295, 16.475], [4.388, 8.313, 16.62], [1.006, 6.84, 13.186], [6.391, 2.97, 18.384], [1.672, 4.806, 20.314], [5.152, 10.002, 16.181], [8.881, 4.046, 15.405], [1.135, 8.419, 12.13], [7.174, 1.112, 15.158], [6.756, 4.98, 18.277], [5.018, 5.273, 17.839], [7.82, 4.388, 16.934], [7.295, 6.701, 18.068], [2.064, 10.499, 14.969], [1.734, 7.822, 10.47], [1.289, 8.032, 15.825]]}, "structure_after_r2SCAN": {"cell_angstrom": [10.5, 10.5, 29.0], "elements": "O O O Si O Si Si Si Si O O O Si O O Si O O Si O Si O O Si O Si O Si O Si O O O O O Si O O Si O Si O O O O O O Si O O O O O O O Si O Si Si Si Si O Si O O O O O Si O O O O Hf O Hf Hf O O O O O O O O O Hf Hf O O O Hf O Hf O O O O Hf O Hf O O O Hf O Hf Hf O O O O Hf Hf Hf O Hf Hf O Hf O O O Hf Hf Hf O O O Hf O Hf O O O O O O O O Hf O O O O Mg O W O O O O O O O O O W Mg W Mg W O O O Mg O O", "tags": "101001111001011111000011000010001111110101010010000100011110101101010100221221221222211121211122222122112111212212211112111122121221112121111222111111111111111111111111", "positions_angstrom": [[2.952, 5.314, 9.859], [8.64, 5.703, 7.347], [2.219, 9.784, 8.9], [5.654, 4.928, 6.537], [6.681, 10.021, 8.647], [5.916, 0.958, 8.952], [0.714, 3.804, 11.655], [3.425, 5.047, 11.393], [1.644, 4.822, 9.037], [6.353, 4.644, 7.984], [8.553, 8.902, 7.229], [0.771, 2.205, 12.035], [1.719, 0.686, 8.328], [7.995, 2.664, 14.021], [8.337, 6.31, 11.562], [8.848, 9.859, 11.447], [4.666, 0.473, 9.888], [8.833, 0.713, 12.238], [2.967, 1.622, 5.759], [2.766, 3.223, 5.448], [8.082, 9.222, 8.726], [2.188, 3.916, 7.817], [7.807, 7.736, 9.374], [1.591, 1.08, 11.176], [8.873, 7.211, 5.2], [7.969, 4.474, 8.194], [9.904, 9.843, 5.188], [2.728, 4.519, 6.402], [9.736, 4.28, 12.098], [0.227, 0.651, 5.729], [0.451, 7.987, 6.569], [4.494, 1.259, 5.266], [7.101, 3.879, 11.792], [9.068, 9.976, 9.793], [8.464, 4.479, 9.699], [2.701, 8.301, 9.178], [1.561, 1.597, 9.641], [5.968, 6.982, 11.185], [8.563, 2.838, 5.806], [3.05, 0.943, 11.843], [8.208, 5.837, 5.776], [6.437, 2.242, 9.864], [2.876, 1.287, 7.353], [5.561, 1.514, 12.159], [8.455, 3.114, 7.42], [5.592, 3.574, 5.672], [2.11, 4.453, 12.191], [9.53, 8.482, 6.015], [0.432, 0.506, 7.345], [6.58, 5.996, 5.729], [1.726, 0.815, 5.067], [3.71, 6.56, 11.996], [4.114, 5.325, 6.663], [0.811, 6.047, 8.356], [7.326, 1.817, 5.391], [7.45, 7.511, 10.941], [4.705, 9.3, 11.975], [4.538, 0.363, 11.523], [4.605, 7.79, 11.336], [1.43, 6.865, 7.104], [5.92, 2.904, 11.29], [1.761, 5.754, 5.953], [8.385, 4.72, 11.293], [0.693, 4.038, 10.053], [8.563, 4.352, 5.12], [4.591, 3.895, 11.335], [5.712, 1.647, 7.504], [4.138, 8.108, 9.816], [5.797, 2.002, 5.934], [7.461, 9.002, 11.583], [2.737, 7.598, 7.734], [9.898, 2.016, 5.425], [8.119, 3.063, 21.642], [9.592, 10.062, 23.026], [3.79, 2.942, 17.748], [9.594, 3.062, 23.026], [1.755, 8.312, 21.923], [1.226, 9.818, 17.603], [0.388, 4.81, 23.394], [2.868, 6.562, 21.638], [9.601, 8.102, 19.294], [5.589, 6.564, 21.444], [8.447, 1.314, 23.455], [3.196, 4.812, 23.452], [8.117, 6.566, 21.642], [6.475, 9.799, 17.601], [5.17, 2.85, 19.428], [0.432, 6.547, 19.354], [0.388, 8.313, 23.397], [6.88, 8.671, 19.848], [5.588, 10.063, 21.445], [2.921, 8.41, 17.76], [4.076, 4.48, 19.808], [7.956, 8.446, 18.169], [0.342, 3.062, 21.438], [5.636, 1.312, 23.401], [2.87, 3.063, 21.638], [8.448, 8.315, 23.455], [4.342, 3.061, 23.028], [1.166, 1.291, 19.539], [7.005, 1.314, 21.93], [3.195, 1.313, 23.452], [0.854, 10.175, 11.259], [9.947, 5.908, 15.32], [7.007, 4.813, 21.928], [2.176, 5.17, 15.32], [5.288, 9.942, 19.378], [0.196, 9.896, 19.399], [0.339, 10.061, 21.439], [6.754, 4.634, 19.59], [0.34, 6.563, 21.44], [8.448, 4.815, 23.454], [10.077, 9.912, 16.233], [7.003, 8.314, 21.932], [1.757, 4.811, 21.923], [4.042, 1.161, 19.612], [3.022, 4.757, 18.278], [2.597, 1.374, 17.949], [6.556, 9.546, 14.696], [4.339, 10.062, 23.029], [1.567, 8.417, 19.754], [9.664, 5.142, 18.868], [6.728, 1.205, 19.613], [7.53, 1.357, 17.672], [1.756, 1.313, 21.922], [9.593, 6.563, 23.026], [9.12, 10.355, 18.142], [5.637, 4.812, 23.399], [1.348, 3.427, 17.725], [4.34, 6.561, 23.029], [5.591, 3.062, 21.444], [9.667, 1.622, 13.937], [4.097, -0.008, 14.581], [8.725, 0.858, 15.664], [3.195, 8.312, 23.45], [1.936, 6.562, 17.854], [0.387, 1.313, 23.394], [4.151, 8.346, 19.199], [5.955, 1.142, 16.133], [3.857, 10.335, 17.476], [-0.025, 3.362, 19.206], [2.867, 10.063, 21.639], [8.116, 10.064, 21.642], [5.635, 8.312, 23.404], [9.017, 8.384, 16.351], [1.516, 3.254, 15.78], [9.105, 2.459, 18.181], [1.036, 6.462, 14.913], [2.297, 9.052, 13.068], [9.76, 8.636, 12.14], [0.297, -0.074, 14.367], [0.058, 3.255, 14.566], [2.01, 1.414, 16.008], [4.386, 8.257, 16.273], [0.927, 6.807, 13.06], [6.385, 3.016, 17.785], [1.533, 4.843, 19.837], [5.228, 9.866, 15.817], [8.825, 4.187, 15.023], [1.078, 8.406, 12.036], [6.944, 1.12, 14.494], [6.598, 5.024, 17.769], [4.874, 5.363, 17.367], [7.534, 4.649, 16.288], [7.182, 6.714, 17.837], [2.216, 10.524, 14.668], [1.655, 7.787, 10.382], [1.407, 8.058, 15.605]]}, "run_times": ["melt and quench of 2 cells with the learned potential PET-MAD, 64 runs (168 atoms): 2,163 to 6,279 s each on 4 vCPUs (AMD EPYC, Intel Xeon).", "r²SCAN relaxation, 128 runs (168 atoms): 108 to 1,215 s each on 16 vCPUs (AMD EPYC, Intel Xeon).", "HSE06 single point, 4 runs (168 atoms): 489 to 774 s each on 16 vCPUs (AMD EPYC)."]}